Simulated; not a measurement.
{"formula": "In3GaAs4", "space_group": "P-43m", "property": "second-order optical susceptibility", "method": {"name": "r²SCAN perturbation theory to third order, for the electrons at low frequency with the ions held, on the structure from r²SCAN+rVV10", "program": "The DFT code, with our own scripts for the figures over directions", "known_error": "The error of these figures isn't known, since our tests against measurement counted no such run."}, "notes": ["The response has local fields but no excitons, and keeps r²SCAN's own gap, which is about 0.3 eV on its k-mesh, though a mesh can miss the band edges.", "A direction in square brackets is a lattice vector's."], "caution": "The crystal's structure or ground state is in some doubt; see the notes after the results.", "structure": {"cell": {"a": 5.973}, "sites": [["In", "3c", 0, 0.5, 0.5], ["Ga", "1a", 0, 0, 0], ["As", "4e", 0.2395, 0.2395, 0.2395]], "relaxed_in": "r²SCAN+rVV10", "starting_structure": "an ordered model of a disordered alloy, made by putting other elements into a structure from the Materials Project or the Crystallography Open Database and relaxing it with the learned potential PET-OMat"}, "values": {"powder_d_pm_per_V": null, "largest_d_with_pump_and_harmonic_polarised_alike_pm_per_V": null}, "ground_state": {"method": "r²SCAN+rVV10", "program": "dft", "energy_above_hull_meV_per_atom": 15, "magnetic_order": "none"}, "notes_on_the_results": {"notes": ["This run failed a check, so its figures are only in these notes, as calculated, and aren't given as values. In r²SCAN+rVV10 the gap is only 0.26 eV, which is too small for us to rely on a response of third order. In r²SCAN+rVV10 the least direct gap is only 0.26 eV, which is too small for us to rely on a response of third order.", "d = χ⁽²⁾/2 in pm/V, with x, y and z along a, b and c: d₁₄ = +258, and symmetry gives the rest.", "Kurtz and Perry's root mean square over orientations, as for a powder, is 218 pm/V. With the pump and its harmonic polarised alike, d reaches 298 pm/V, along [111].", "The electrons' refractive index at low frequency is 3.617. Miller's ratio, the powder's d over the cube of the mean susceptibility of 12.1, is 0.124 pm/V. The run bounds its own numerical error at 0.88 pm/V in an entry of d.", "The remaining notes are on the crystal's structure and ground state.", "In r²SCAN+rVV10, a gap as narrow as this crystal's is often half the real one, or less."]}, "run_times": {"this_property": ["r²SCAN DFPT Raman tensors and χ⁽²⁾ with their ground state (8 atoms, 4×4×4 k-mesh, 9×9×9 k-mesh for the density and further k-points of its own for the field's response): 4.1 min on 16 vCPUs (AMD EPYC)."]}}